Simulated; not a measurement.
{"material": "Cu₃Au(111) on HfO₂(101) (tetragonal zirconia structure)", "family": "metal films on oxides and halides", "design": {"metal": "Cu3Au(111)", "substrate": "t-HfO2(101)"}, "interface": "Cu₃Au(111) on HfO₂(101) (tetragonal zirconia structure)", "metal_structure": "L1₂", "model": "A clean film on a clean face, at 0 K. It is strained to a common cell with at least six of its atoms to a layer, and never to a smaller one or a multiple of that, even where the two lattices match, so it usually meets the face at many different sites. The work of adhesion is the work to part them, or twice the metal's surface energy if that is less. The contact angle follows from it by the Young–Dupré equation.", "method": "r²SCAN+rVV10 with PAW at 450 eV, in the DFT code. The learned potential PET-MAD searched for the face's reconstruction and the film's placing, and DFT relaxed the lowest that it found, with the ceramic's lower half held and the film's outer layers rigid. There is no dipole correction. Each material's crystal and surface energy, and an insulator's band edges, were calculated once beforehand, and aren't among this design's timed runs.", "check_against_measurements": {"summary": "The work of adhesion was compared with published wetting, mostly read at second hand (Harding 1970, Ogino 1973, Li 1992, Gladkikh 2015, and others). Nearly all is of liquid drops, whose works were divided by 0.78, the median ratio of the liquids' measured tensions to the calculated surface energies. On 46 pairs, changes were 0.73 J/m² off, against 0.84 for predicting none, but changes of substrate alone were no better than predicting none, and Fe, Co and Ni on silica came out about 1 J/m² too low. So the least change is supported only for a change of metal. A single contact angle, fitted to all pairs, does better, at 0.60. Pairs that reacted in the laboratory were left out, though some are allowed here, such as Ti on MgO. The angle was not scored, and the height and the barrier are unchecked. Three pairs that were found later, on Y₂O₃ and BaTiO₃, were missed by 0.4 to 0.6 J/m², and leave those figures nearly as they are. Only 16 of the listed crystals were compared, so the rest are unchecked, as are films of Sb, Bi and compounds.", "properties": {"work of adhesion": {"bar": "missed, with an error in a change of 0.73 J/m² where at most 0.45 was allowed, and 73% of signs right where 80% were needed", "least_change_taken_as_resolved": "0.8 J/m²"}}, "failed": {"a work of adhesion's change between two substrates": "an error in a change of 0.68 J/m², against a bar of 0.45 and 0.60 for predicting no change"}}, "known_limit": "The work to part is the strained film's, while the metal's surface energy is the unstrained one. The contact angle, the cap on the work of adhesion and any interface energy therefore mix the two, and may be biased where the strain changes the film's area by over 5%, as it does in this cell. The size of that bias wasn't calculated.", "warnings": ["To fit the cell, the film is strained by over 7% in one direction, far more than a thick film would hold. The work to part is that strained film's, while the metal's surface energy, which sets the contact angle and caps the work of adhesion, is the unstrained one.", "The film is perfectly ordered, and none of its elements is let gather at a face. Its contact angle is only formal."], "work_of_adhesion_J_per_m2": 0.8, "work_to_part_J_per_m2": 0.8, "work_to_part_before_sides_relax_J_per_m2": 1.12, "work_to_part_by_PET_MAD_J_per_m2": 0.46, "given_back_as_sides_relax_J_per_m2": {"film": 0.17, "ceramic": 0.15}, "contact_angle_degrees": 120, "metal_surface_energy_J_per_m2": 1.63, "ceramic_surface_energy_mean_of_both_faces_J_per_m2": 1.57, "first_layer_above_highest_ceramic_atom_angstrom": 2.13, "first_layer_to_nearest_ceramic_atom": {"Au–O": {"least_angstrom": 2.65, "mean_angstrom": 2.89, "film_atoms": 6, "film_atoms_near_the_least": 5, "near_means_within_angstrom": 0.35}, "Au–Hf": {"least_angstrom": 2.89, "mean_angstrom": 3.44, "film_atoms": 6, "film_atoms_near_the_least": 1, "near_means_within_angstrom": 0.35}, "Cu–O": {"least_angstrom": 1.97, "mean_angstrom": 2.66, "film_atoms": 18, "film_atoms_near_the_least": 6, "near_means_within_angstrom": 0.35}, "Cu–Hf": {"least_angstrom": 3.1, "mean_angstrom": 3.42, "film_atoms": 18, "film_atoms_near_the_least": 10, "near_means_within_angstrom": 0.35}}, "in_the_top_angstrom_of_a_cell_of_the_bare_face": "2 O and 2 Hf", "area_angstrom2": 134.6, "film_principal_strains": [0.0291, -0.0886], "angle_as_laid_between_film_shortest_in_plane_bond_and_face_shortest_repeat_degrees": 0.0, "k_mesh": [3, 2, 1], "electron_barrier_with_HSE06_edges_eV": 2.36, "ceramic_HSE06_gap_on_its_mesh_eV": 6.36, "barrier_range_over_the_middle_atoms_eV": 0.69, "barrier_definition": "The bulk's HSE06 conduction edge, lined up on the electrostatic potential at the slab's middle atoms, less the slab's r²SCAN+rVV10 Fermi level. The range is the span of those atoms' line-ups. That span is between single sites of a thin, relaxed slab, and isn't the mean's error. In 173 test designs the innermost atoms alone moved the mean by at most about 0.25 eV.", "bulk_HSE06_and_r2SCAN_edges_seconds_on_16_CPUs": 11, "crystals": ["Cu₃Au is indexed in Pm-3m, with a = 3.716 Å, as DFT relaxed it. It started from the Crystallography Open Database's entry 9013496, which PET-MAD relaxed first."], "structure_relaxed_by_PET_MAD": {"cell_angstrom": [[0.0, -10.706, 0.0], [12.571, -3.569, 0.0], [0.0, 0.0, 27.65]], "elements": ["O", "O", "O", "O", "O", "O", "O", "O", "O", "O", "O", "O", "Hf", "Hf", "Hf", "Hf", "Hf", "Hf", "Hf", "Hf", "Hf", "Hf", "Hf", "Hf", "O", "O", "O", "O", "O", "O", "O", "O", "O", "O", "O", "O", "O", "O", "O", "O", "O", "O", "O", "O", "O", "O", "O", "O", "Hf", "Hf", "Hf", "Hf", "Hf", "Hf", "Hf", "Hf", "Hf", "Hf", "Hf", "Hf", "O", "O", "O", "O", "O", "O", "O", "O", "O", "O", "O", "O", "O", "O", "O", "O", "O", "O", "O", "O", "O", "O", "O", "O", "Hf", "Hf", "Hf", "Hf", "Hf", "Hf", "Hf", "Hf", "Hf", "Hf", "Hf", "Hf", "O", "O", "O", "O", "O", "O", "O", "O", "O", "O", "O", "O", "Cu", "Cu", "Cu", "Cu", "Cu", "Cu", "Cu", "Cu", "Cu", "Cu", "Cu", "Cu", "Cu", "Cu", "Cu", "Cu", "Cu", "Cu", "Au", "Au", "Au", "Au", "Au", "Au", "Cu", "Cu", "Cu", "Cu", "Cu", "Cu", "Cu", "Cu", "Cu", "Cu", "Cu", "Cu", "Cu", "Cu", "Cu", "Cu", "Cu", "Cu", "Au", "Au", "Au", "Au", "Au", "Au", "Cu", "Cu", "Cu", "Cu", "Cu", "Cu", "Cu", "Cu", "Cu", "Cu", "Cu", "Cu", "Cu", "Cu", "Cu", "Cu", "Cu", "Cu", "Au", "Au", "Au", "Au", "Au", "Au", "Cu", "Cu", "Cu", "Cu", "Cu", "Cu", "Cu", "Cu", "Cu", "Cu", "Cu", "Cu", "Cu", "Cu", "Cu", "Cu", "Cu", "Cu", "Au", "Au", "Au", "Au", "Au", "Au"], "positions_angstrom": [[5.249, -9.108, 5.5], [5.249, -5.54, 5.5], [11.534, -9.108, 5.5], [5.249, -1.971, 5.5], [11.534, -5.54, 5.5], [11.534, -12.677, 5.5], [1.784, -10.75, 5.749], [1.784, -7.182, 5.749], [8.07, -10.75, 5.749], [1.784, -3.613, 5.749], [8.07, -7.182, 5.749], [8.07, -3.613, 5.749], [4.037, -10.643, 6.448], [4.037, -7.074, 6.448], [10.322, -10.643, 6.448], [4.037, -3.506, 6.448], [10.322, -7.074, 6.448], [10.322, -3.506, 6.448], [0.816, -8.986, 6.359], [0.816, -5.418, 6.359], [7.102, -8.986, 6.359], [0.816, -1.849, 6.359], [7.102, -5.418, 6.359], [7.102, -12.555, 6.359], [3.204, -8.916, 7.045], [3.204, -5.347, 7.045], [9.49, -8.916, 7.045], [3.204, -1.778, 7.045], [9.49, -5.347, 7.045], [9.49, -12.484, 7.045], [5.906, -10.83, 7.266], [5.906, -7.262, 7.266], [12.192, -10.83, 7.266], [5.906, -3.693, 7.266], [12.192, -7.262, 7.266], [12.192, -3.693, 7.266], [1.049, -9.038, 8.417], [1.049, -5.47, 8.417], [7.334, -9.038, 8.417], [1.049, -1.901, 8.417], [7.334, -5.47, 8.417], [7.334, -12.607, 8.417], [3.782, -10.706, 8.719], [3.782, -7.137, 8.719], [10.068, -10.706, 8.719], [3.782, -3.569, 8.719], [10.068, -7.137, 8.719], [10.068, -3.569, 8.719], [6.078, -10.706, 9.303], [6.078, -7.137, 9.303], [12.364, -10.706, 9.303], [6.078, -3.569, 9.303], [12.364, -7.137, 9.303], [12.364, -3.569, 9.303], [2.936, -8.922, 9.303], [2.936, -5.353, 9.303], [9.221, -8.922, 9.303], [2.936, -1.784, 9.303], [9.221, -5.353, 9.303], [9.221, -12.49, 9.303], [5.23, -8.948, 10.001], [5.246, -5.384, 9.98], [11.499, -8.93, 9.955], [5.237, -1.804, 9.993], [11.497, -5.355, 9.933], [11.488, -12.496, 9.944], [1.699, -10.764, 10.184], [1.665, -7.18, 10.203], [7.95, -10.797, 10.162], [1.666, -3.665, 10.174], [7.927, -7.266, 10.225], [7.941, -3.687, 10.233], [3.092, -8.908, 11.38], [3.113, -5.338, 11.411], [9.383, -9.052, 11.379], [3.086, -1.882, 11.344], [9.401, -5.518, 11.367], [9.354, -12.528, 11.362], [5.889, -10.756, 11.697], [5.812, -7.196, 11.772], [12.073, -10.724, 11.644], [5.769, -3.623, 11.757], [12.119, -7.132, 11.598], [12.13, -3.562, 11.569], [1.843, -10.703, 12.22], [1.791, -7.155, 12.248], [8.164, -10.778, 12.193], [1.82, -3.577, 12.22], [8.168, -7.182, 12.255], [8.166, -3.654, 12.267], [4.94, -9.036, 12.233], [4.954, -5.439, 12.306], [11.289, -8.887, 12.172], [4.906, -1.826, 12.239], [11.297, -5.302, 12.185], [11.244, -12.512, 12.198], [0.901, -8.953, 12.815], [0.889, -5.36, 12.839], [7.293, -8.993, 12.92], [0.922, -1.766, 12.771], [7.31, -5.416, 12.882], [7.27, -12.561, 12.914], [3.732, -10.747, 13.047], [3.626, -7.121, 13.206], [9.994, -10.872, 13.215], [3.612, -3.447, 13.264], [10.091, -7.309, 13.161], [10.084, -3.66, 13.03], [7.232, -12.296, 14.892], [11.415, -15.138, 15.48], [15.736, -17.974, 15.199], [7.261, -17.546, 15.632], [11.505, -20.508, 15.61], [15.628, -12.861, 15.622], [5.316, -13.359, 15.876], [9.388, -16.342, 15.883], [13.718, -19.347, 15.708], [5.222, -18.795, 15.758], [9.439, -10.981, 15.132], [13.505, -13.964, 15.737], [7.28, -14.878, 15.548], [11.196, -17.63, 14.796], [15.762, -20.981, 15.113], [7.187, -9.316, 14.876], [11.449, -12.403, 15.656], [15.51, -15.387, 15.618], [5.188, -10.734, 15.556], [9.354, -13.636, 15.59], [13.396, -16.754, 15.558], [5.19, -16.054, 15.444], [9.36, -19.063, 15.759], [13.579, -11.262, 15.62], [5.54, -9.406, 17.884], [9.677, -12.275, 17.791], [13.915, -15.364, 17.82], [5.488, -14.813, 17.894], [9.679, -17.73, 17.95], [13.898, -20.636, 17.889], [3.439, -10.549, 17.774], [7.531, -13.439, 17.603], [11.722, -16.48, 17.628], [3.314, -15.866, 17.28], [7.594, -18.936, 17.73], [11.833, -11.133, 17.813], [5.603, -11.902, 17.949], [9.687, -14.88, 17.897], [13.912, -17.931, 17.853], [5.555, -17.357, 17.817], [9.674, -9.723, 17.911], [13.952, -12.611, 17.858], [3.449, -7.786, 17.73], [7.657, -10.825, 17.008], [11.843, -13.814, 17.806], [3.501, -13.237, 17.742], [7.649, -16.166, 17.832], [11.791, -19.123, 17.719], [4.084, -11.864, 20.005], [8.274, -14.838, 20.005], [12.464, -17.812, 20.005], [4.084, -17.217, 20.005], [8.274, -9.485, 20.005], [12.464, -12.459, 20.005], [6.179, -10.675, 20.005], [10.369, -13.648, 20.005], [14.559, -16.622, 20.005], [6.179, -16.028, 20.005], [10.369, -19.001, 20.005], [14.559, -11.269, 20.005], [4.084, -9.188, 20.005], [8.274, -12.162, 20.005], [12.464, -15.135, 20.005], [4.084, -14.541, 20.005], [8.274, -17.514, 20.005], [12.464, -20.488, 20.005], [6.179, -13.351, 20.005], [10.369, -16.325, 20.005], [14.559, -19.299, 20.005], [6.179, -18.704, 20.005], [10.369, -10.972, 20.005], [14.559, -13.946, 20.005], [6.877, -12.062, 22.15], [11.067, -15.036, 22.15], [15.257, -18.01, 22.15], [6.877, -17.415, 22.15], [11.067, -20.389, 22.15], [15.257, -12.657, 22.15], [4.782, -13.252, 22.15], [8.972, -16.226, 22.15], [13.162, -19.2, 22.15], [4.782, -18.605, 22.15], [8.972, -10.873, 22.15], [13.162, -13.847, 22.15], [6.877, -14.739, 22.15], [11.067, -17.713, 22.15], [15.257, -20.687, 22.15], [6.877, -9.386, 22.15], [11.067, -12.36, 22.15], [15.257, -15.334, 22.15], [4.782, -10.576, 22.15], [8.972, -13.549, 22.15], [13.162, -16.523, 22.15], [4.782, -15.928, 22.15], [8.972, -18.902, 22.15], [13.162, -11.17, 22.15]]}, "structure_relaxed_by_DFT": {"cell_angstrom": [[0.0, -10.706, 0.0], [12.571, -3.569, 0.0], [0.0, 0.0, 27.65]], "elements": ["O", "O", "O", "O", "O", "O", "O", "O", "O", "O", "O", "O", "Hf", "Hf", "Hf", "Hf", "Hf", "Hf", "Hf", "Hf", "Hf", "Hf", "Hf", "Hf", "O", "O", "O", "O", "O", "O", "O", "O", "O", "O", "O", "O", "O", "O", "O", "O", "O", "O", "O", "O", "O", "O", "O", "O", "Hf", "Hf", "Hf", "Hf", "Hf", "Hf", "Hf", "Hf", "Hf", "Hf", "Hf", "Hf", "O", "O", "O", "O", "O", "O", "O", "O", "O", "O", "O", "O", "O", "O", "O", "O", "O", "O", "O", "O", "O", "O", "O", "O", "Hf", "Hf", "Hf", "Hf", "Hf", "Hf", "Hf", "Hf", "Hf", "Hf", "Hf", "Hf", "O", "O", "O", "O", "O", "O", "O", "O", "O", "O", "O", "O", "Cu", "Cu", "Cu", "Cu", "Cu", "Cu", "Cu", "Cu", "Cu", "Cu", "Cu", "Cu", "Cu", "Cu", "Cu", "Cu", "Cu", "Cu", "Au", "Au", "Au", "Au", "Au", "Au", "Cu", "Cu", "Cu", "Cu", "Cu", "Cu", "Cu", "Cu", "Cu", "Cu", "Cu", "Cu", "Cu", "Cu", "Cu", "Cu", "Cu", "Cu", "Au", "Au", "Au", "Au", "Au", "Au", "Cu", "Cu", "Cu", "Cu", "Cu", "Cu", "Cu", "Cu", "Cu", "Cu", "Cu", "Cu", "Cu", "Cu", "Cu", "Cu", "Cu", "Cu", "Au", "Au", "Au", "Au", "Au", "Au", "Cu", "Cu", "Cu", "Cu", "Cu", "Cu", "Cu", "Cu", "Cu", "Cu", "Cu", "Cu", "Cu", "Cu", "Cu", "Cu", "Cu", "Cu", "Au", "Au", "Au", "Au", "Au", "Au"], "positions_angstrom": [[5.249, -9.108, 5.5], [5.249, -5.54, 5.5], [11.534, -9.108, 5.5], [5.249, -1.971, 5.5], [11.534, -5.54, 5.5], [11.534, -12.677, 5.5], [1.784, -10.75, 5.749], [1.784, -7.182, 5.749], [8.07, -10.75, 5.749], [1.784, -3.613, 5.749], [8.07, -7.182, 5.749], [8.07, -3.613, 5.749], [4.037, -10.643, 6.448], [4.037, -7.074, 6.448], [10.322, -10.643, 6.448], [4.037, -3.506, 6.448], [10.322, -7.074, 6.448], [10.322, -3.506, 6.448], [0.816, -8.986, 6.359], [0.816, -5.418, 6.359], [7.102, -8.986, 6.359], [0.816, -1.849, 6.359], [7.102, -5.418, 6.359], [7.102, -12.555, 6.359], [3.204, -8.916, 7.045], [3.204, -5.347, 7.045], [9.49, -8.916, 7.045], [3.204, -1.778, 7.045], [9.49, -5.347, 7.045], [9.49, -12.484, 7.045], [5.906, -10.83, 7.266], [5.906, -7.262, 7.266], [12.192, -10.83, 7.266], [5.906, -3.693, 7.266], [12.192, -7.262, 7.266], [12.192, -3.693, 7.266], [1.049, -9.038, 8.417], [1.049, -5.47, 8.417], [7.334, -9.038, 8.417], [1.049, -1.901, 8.417], [7.334, -5.47, 8.417], [7.334, -12.607, 8.417], [3.782, -10.706, 8.719], [3.782, -7.137, 8.719], [10.068, -10.706, 8.719], [3.782, -3.569, 8.719], [10.068, -7.137, 8.719], [10.068, -3.569, 8.719], [6.078, -10.706, 9.303], [6.078, -7.137, 9.303], [12.364, -10.706, 9.303], [6.078, -3.569, 9.303], [12.364, -7.137, 9.303], [12.364, -3.569, 9.303], [2.936, -8.922, 9.303], [2.936, -5.353, 9.303], [9.221, -8.922, 9.303], [2.936, -1.784, 9.303], [9.221, -5.353, 9.303], [9.221, -12.49, 9.303], [5.223, -8.941, 9.954], [5.202, -5.371, 9.793], [11.493, -8.932, 9.911], [5.232, -1.799, 9.945], [11.485, -5.359, 9.873], [11.484, -12.499, 9.89], [1.697, -10.775, 10.166], [1.666, -7.183, 10.187], [7.95, -10.792, 10.148], [1.67, -3.676, 10.162], [7.938, -7.246, 10.218], [7.951, -3.672, 10.222], [3.095, -8.931, 11.358], [3.145, -5.374, 11.422], [9.397, -9.049, 11.351], [3.108, -1.9, 11.329], [9.413, -5.489, 11.367], [9.379, -12.512, 11.344], [5.845, -10.741, 11.656], [5.742, -7.133, 11.72], [12.051, -10.728, 11.596], [5.718, -3.657, 11.702], [12.084, -7.132, 11.555], [12.092, -3.573, 11.534], [1.854, -10.712, 12.2], [1.799, -7.162, 12.239], [8.159, -10.769, 12.175], [1.837, -3.589, 12.209], [8.187, -7.158, 12.246], [8.18, -3.662, 12.256], [4.937, -8.986, 12.244], [4.94, -5.405, 12.46], [11.286, -8.894, 12.163], [4.926, -1.818, 12.245], [11.305, -5.314, 12.215], [11.252, -12.511, 12.202], [0.888, -8.968, 12.739], [0.885, -5.362, 12.778], [7.259, -8.959, 12.781], [0.914, -1.778, 12.686], [7.311, -5.41, 12.859], [7.238, -12.569, 12.788], [3.711, -10.767, 13.029], [3.601, -7.224, 13.215], [9.997, -10.837, 13.161], [3.605, -3.474, 13.248], [10.098, -7.305, 13.124], [10.088, -3.637, 13.02], [7.17, -12.286, 14.794], [11.337, -15.193, 15.426], [15.65, -18.014, 15.181], [7.166, -17.573, 15.531], [11.406, -20.53, 15.508], [15.551, -12.88, 15.538], [5.221, -13.358, 15.676], [9.272, -16.359, 15.662], [13.608, -19.364, 15.513], [5.126, -18.793, 15.583], [9.368, -11.014, 15.023], [13.438, -13.996, 15.584], [7.172, -14.845, 15.461], [11.182, -17.738, 14.872], [15.666, -20.965, 15.112], [7.082, -9.319, 14.734], [11.358, -12.434, 15.565], [15.49, -15.386, 15.511], [5.154, -10.732, 15.443], [9.267, -13.662, 15.444], [13.383, -16.724, 15.421], [5.115, -16.062, 15.339], [9.228, -19.108, 15.618], [13.484, -11.297, 15.455], [5.567, -9.381, 17.708], [9.71, -12.273, 17.623], [13.945, -15.344, 17.675], [5.531, -14.775, 17.714], [9.722, -17.69, 17.74], [13.91, -20.646, 17.687], [3.478, -10.548, 17.658], [7.588, -13.44, 17.545], [11.792, -16.485, 17.569], [3.366, -15.869, 17.328], [7.63, -18.896, 17.668], [11.854, -11.135, 17.68], [5.613, -11.919, 17.762], [9.724, -14.934, 17.7], [13.937, -17.947, 17.658], [5.545, -17.34, 17.673], [9.709, -9.71, 17.748], [13.957, -12.62, 17.686], [3.459, -7.812, 17.614], [7.66, -10.792, 16.907], [11.853, -13.821, 17.674], [3.51, -13.228, 17.621], [7.653, -16.172, 17.686], [11.807, -19.12, 17.576], [4.095, -11.862, 19.83], [8.285, -14.836, 19.83], [12.475, -17.81, 19.83], [4.095, -17.215, 19.83], [8.285, -9.483, 19.83], [12.475, -12.457, 19.83], [6.19, -10.672, 19.83], [10.38, -13.646, 19.83], [14.57, -16.62, 19.83], [6.19, -16.025, 19.83], [10.38, -18.999, 19.83], [14.57, -11.267, 19.83], [4.095, -9.185, 19.83], [8.285, -12.159, 19.83], [12.475, -15.133, 19.83], [4.095, -14.538, 19.83], [8.285, -17.512, 19.83], [12.475, -20.486, 19.83], [6.19, -13.349, 19.83], [10.38, -16.323, 19.83], [14.57, -19.296, 19.83], [6.19, -18.702, 19.83], [10.38, -10.97, 19.83], [14.57, -13.944, 19.83], [6.888, -12.06, 21.976], [11.078, -15.034, 21.976], [15.269, -18.008, 21.976], [6.888, -17.413, 21.976], [11.078, -20.387, 21.976], [15.269, -12.655, 21.976], [4.793, -13.25, 21.976], [8.983, -16.224, 21.976], [13.174, -19.197, 21.976], [4.793, -18.602, 21.976], [8.983, -10.871, 21.976], [13.174, -13.844, 21.976], [6.888, -14.737, 21.976], [11.078, -17.71, 21.976], [15.269, -20.684, 21.976], [6.888, -9.384, 21.976], [11.078, -12.358, 21.976], [15.269, -15.331, 21.976], [4.793, -10.573, 21.976], [8.983, -13.547, 21.976], [13.174, -16.521, 21.976], [4.793, -15.926, 21.976], [8.983, -18.9, 21.976], [13.174, -11.168, 21.976]]}, "run_times": ["search of a film's placings with PET-MAD (204 atoms): 294 s on 16 vCPUs (AMD EPYC).", "r²SCAN+rVV10 relaxation of a slab, 5 runs (96 to 204 atoms): 106 to 1,548 s each on 16 vCPUs (AMD EPYC, Intel Xeon).", "r²SCAN+rVV10 levels of a slab (204 atoms): 515 s on 16 vCPUs (Intel Xeon)."]}